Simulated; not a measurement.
{"formula": "Nb4Co5As5", "space_group": "I-4", "property": "electric field gradients and quadrupole couplings", "method": {"name": "r²SCAN", "program": "dft", "known_error": "In our tests on 74 crystals, 83 quadrupole couplings of various elements lay typically 10% from the measured ones, and within 25% four times in five, though small ones can be far off."}, "notes": ["The gradients are for atoms at rest. Vzz is the tensor's principal value of largest size. A coupling is the size of eQVzz/h, for the isotope's tabulated quadrupole moment Q (Stone, IAEA, INDC(NDS)-0833, 2021). A site's number counts its element's sites in the structure's order.", "The remaining notes are on the crystal's structure and ground state.", "The gap in r²SCAN is typically 20 to 30% too narrow, by our tests."], "caution": "Some of these results are doubtful; see the notes after them.", "structure": {"cell": {"a": 8.86, "c": 5.655}, "sites": [["Nb", "8g", 0.098, 0.2004, 0.2522], ["Co", "2a", 0, 0, 0], ["Co", "8g", 0.106, 0.7093, 0.4871], ["As", "2c", 0, 0.5, 0.25], ["As", "8g", 0.0944, 0.2127, 0.7516]], "relaxed_in": "r²SCAN", "starting_structure": "a calculated one from the Open Quantum Materials Database"}, "values": {"sites": {"Nb": {"Vzz_1e21_V_per_m2": -0.92, "asymmetry": 0.95, "isotope": "93Nb", "quadrupole_coupling_size_MHz": 7.15, "highest_NQR_line_MHz": 1.1}, "Co1": {"Vzz_1e21_V_per_m2": -0.71, "asymmetry": 0.0, "isotope": "59Co", "quadrupole_coupling_size_MHz": 7.21, "highest_NQR_line_MHz": 1.55}, "Co2": {"Vzz_1e21_V_per_m2": -3.1, "asymmetry": 0.18, "isotope": "59Co", "quadrupole_coupling_size_MHz": 31.5, "highest_NQR_line_MHz": 6.72}, "As1": {"Vzz_1e21_V_per_m2": 1.84, "asymmetry": 0.0, "Vzz_axis": "along c", "isotope": "75As", "quadrupole_coupling_size_MHz": 13.8, "highest_NQR_line_MHz": 6.9}, "As2": {"Vzz_1e21_V_per_m2": -5.09, "asymmetry": 0.53, "Vzz_axis": "at 86° to its shortest bond (to Co)", "isotope": "75As", "quadrupole_coupling_size_MHz": 38.3, "highest_NQR_line_MHz": 20.0}}}, "ground_state": {"method": "r²SCAN", "program": "dft", "energy_above_hull_meV_per_atom": 0, "magnetic_order": "none"}, "notes_on_the_results": {"notes": ["By Löwdin's projections, As1's p orbital along the axis of Vzz holds 1.30 electrons, and the two across it 1.27 each on average; As2's p orbital along the axis of Vzz holds 1.30 electrons, and the two across it 1.24 each on average. These counts move charge from anions to cations, so they compare only between sites with like neighbours, and to about 0.03 electron. In our tests an imbalance of under 0.2 electron followed the gradient poorly.", "Where the asymmetry is near 1, Vzz's sign and axis say little."]}, "run_times": {"this_property": ["r²SCAN single point with electric field gradients (14 atoms, 180 k-points): 32 s on 4 vCPUs (AMD EPYC).", "r²SCAN single point (14 atoms, 180 k-points): 55 s on 4 vCPUs (AMD EPYC).", "Together these used 5.8 vCPU-minutes."]}}